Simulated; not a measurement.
{"formula": "SrCdOSe", "space_group": "P6_3mc", "property": "relaxed structure and formation energy", "method": {"name": "r²SCAN", "program": "dft", "known_error": "On compounds other than oxides and halides in our tests, it missed measured formation enthalpies by 0.06 eV per atom and volumes by 1.6% on average. Its competing phases and elements may have used any of our builds. Put on one zero, their energies agreed within 0.13 meV per atom in nine of ten, but about one magnetic run in fifty ended in another state."}, "notes": ["A learned potential took the relaxation's first steps, and DFT finished it. No distortion of lower symmetry was looked for, except any that an order of spins or orbitals brings, so the crystal may be unstable against one.", "The hull is built from a list of measured and predicted phases of these elements, in the same method. Most of those were relaxed by a learned potential and then loosely by DFT, which in a few left the potential's cell as it was.", "Our list of phases has no other structure of this formula, so none was compared.", "The gap of an oxide of Zn, Cd, In or tetravalent Sn in r²SCAN is often half the real one."], "values": {"formation_energy_eV_per_atom": -1.867, "energy_above_hull_meV_per_atom": 3, "cohesive_energy_eV_per_atom": 3.93, "band_gap_eV": 1.97, "gap_is_direct": true, "least_direct_gap_eV": 1.97, "density_g_per_cm3": 5.3, "volume_Å3_per_atom": 23.11, "magnetic_order": "none", "dimensions_of_bonding": 3, "is_polar": true, "nearest_neighbours_Å": {"Cd–O": 2.12, "Sr–O": 2.48, "Cd–Se": 2.65}, "neighbours": {"Sr": "3 O at 2.48 Å and 3 Se at 3.32 Å [SrO₃Se₃ octahedron, angles 77 to 113°; 1 more Se at 3.96 Å]", "Cd": "1 O at 2.12 Å and 3 Se at 2.65 Å [CdOSe₃ tetrahedron, angles 102 to 116°]", "O": "1 Cd at 2.12 Å and 3 Sr at 2.48 Å", "Se": "3 Cd at 2.65 Å and 3 Sr at 3.32 Å"}, "shortest_distances_of_other_pairs_Å": {"Sr–Cd": 3.67}, "lowest_mixture_of_other_formulas": [{"formula": "CdSe", "space_group": "P6_3mc", "share_of_atoms": 0.5, "formation_energy_eV_per_atom": -0.765, "structure_is_from": "the Materials Project"}, {"formula": "SrO", "space_group": "Fm-3m", "share_of_atoms": 0.5, "formation_energy_eV_per_atom": -2.976, "structure_is_from": "the Materials Project"}], "energy_above_that_mixture_meV_per_atom": 3}, "structure": {"cell": {"a": 4.127, "c": 12.531}, "sites": [["Sr", "2b", "1/3", "2/3", 0], ["Cd", "2a", 0, 0, 0.2227], ["O", "2a", 0, 0, 0.0534], ["Se", "2b", "1/3", "2/3", 0.3157]], "relaxed_in": "r²SCAN", "before_relaxation": {"source": "a calculated one from the Open Quantum Materials Database", "space_group": "P6_3mc", "cell": {"a": 4.123, "c": 12.601}, "sites": [["Sr", "2b", "1/3", "2/3", 0], ["Cd", "2a", 0, 0, 0.2228], ["O", "2a", 0, 0, 0.0525], ["Se", "2b", "1/3", "2/3", 0.3169]]}}, "notes_on_the_results": {"notes": ["Through its 3 O and 3 Se, Sr shares edges with 6 Sr and 3 Cd, and corners with 6 Cd. Through its 1 O and 3 Se, Cd shares edges with 3 Sr, and corners with 6 Sr and 6 Cd (Cd–Se–Cd 102°).", "The formation energy is relative to fcc Sr (ferromagnetic in r²SCAN, unlike the real metal; the moments lower that metal by about 8 meV per Sr atom), hcp Cd, O₂ molecules and trigonal Se.", "The relaxed crystal is itself among the listed phases, one from OQMD.", "No moments survive from a start with parallel spins.", "The band gap is direct, at Γ."]}, "run_times": {"relaxation_and_ground_state": ["The learned potential PET-MAD, first guess at the structure, which DFT may not use (8 atoms): 10 s on 4 vCPUs (Intel Xeon).", "r²SCAN single point, 2 runs (8 atoms): 15 s (243 k-points) and 23 s (72 k-points, spin-polarised) on 4 vCPUs (Intel Xeon).", "r²SCAN relaxation (8 atoms, 72 k-points, 6 steps): 24 s on 4 vCPUs (Intel Xeon).", "r²SCAN single point with band energies, 2 runs (8 atoms, 72 k-points): 16 s (bands at 3 k-points) and 17 s (bands at 48 k-points) on 4 vCPUs (Intel Xeon).", "Together these used 7.0 vCPU-minutes."]}}